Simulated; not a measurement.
{"step": "Ru(EtCp)2* → Ru(EtCp)* + (EtCp)*", "covered_by": "O*, 12 in the cell, or 7.5 a nm²", "abbreviations": {"EtCp": "ethylcyclopentadienyl, C7H9"}, "face": "Ru(0001)", "about": "Part of a network of reactions for the thermal atomic layer deposition of Ru on itself. The slab was cut from the crystal at rev-vdW-DF2's lattice (a = 2.711, c = 4.276 Å), and is 6.4 Å thick, with its lowest 50% of atoms held. In rev-vdW-DF2's tests of this slab with Cl, CO and an adatom, a finer k-mesh than the energies' moved an energy of adsorption by up to 0.01 eV (0.5%), a wider cell (where the site was the same) by 0.01 eV (0.6%), and more held layers by 0.07 eV (3.3%), where the percentages are of those energies' mean size.", "method": "Plane-wave PAW DFT in our DFT code. rev-vdW-DF2 made the structures and vibrations, from starts that learned potentials proposed, and r²SCAN+rVV10, optB88-vdW and RPBE are single points on those structures. optB88-vdW is close kin to rev-vdW-DF2, so their agreement shows little. RPBE has no dispersion, so it binds large fragments too weakly, to the slab and to each other. A star marks what is adsorbed. Energies are electronic, with no zero-point energy unless they say so. PET-MAD ran with D3 dispersion. The slab is Ru100, with its lowest 50 atoms held, in a cell of 1.59 nm² by 27.5 Å, with a dipole correction. Its k-mesh is 2×2 shifted for structures and 3×3 shifted for energies, which are extrapolated from a Gaussian smearing of 0.2 eV. Each energy had a search for lower electronic states. rev-vdW-DF2's also tested for a magnet, and the other methods have spin only where it found one. In a bond or a structure the slab's atoms are marked (s) and the layer's (l), and z is from the slab's highest atom under the layer alone. Atoms count as bonded within 1.22 times the sum of their covalent radii plus 0.1 Å, and hollows of different stacking aren't told apart. Wavenumbers are with the slab held still, so by the reduced mass the stretch of a bond to one of its atoms is too low, by up to about half where that atom is much the lighter. The layer is held still too, so the stretch of a heavy atom's bond to one of its light atoms can be several times too low. The layer's copies are spectators, and whatever the equation names is added to them. Every structure has that same count, which stay whole on the slab but are arranged anew, and its energy is taken against the layer alone, as its own search arranged it, which needn't be the lowest way. What is added can squeeze the spectators into the rest of a small cell, which can cost more than on a wide face at this coverage. Only a metal atom that is added, bare or in a complex, may bond to spectators, and not if one of its ligands is their like. Any other bond to one counts as another species, and so as another step. Whether such a layer would form, or last at a process's temperature, isn't tested here. Each reactant and product is at its lowest found, in a cell of its own with the whole layer. But Ru(EtCp)2* was sought by landing the free molecule, so a lower form may lie behind a barrier. A path may pass through such a form, and the values still count from the given one.", "the_layer_alone_in_rev-vdW-DF2": {"copies_by_their_bonds": {"O to 3 Ru": 12}}, "search": "The learned potential PET-MAD began 32 scans, tried tops in 32 further arrangements of the spectators, and refined the lowest. DFT tried 3 of its lowest paths, and a lower one may exist. Moves between sites, of the spectators too, are taken to be faster than the step.", "known_errors": ["Against 15 barriers of small molecules on Ru, Rh, Ir and NiAl, derived from measurements (three are those of functionals that match molecular beams, one of them RPBE), the mean absolute error was 0.41 eV (46% of the mean size) in rev-vdW-DF2, 0.50 (55%) in r²SCAN+rVV10, 0.35 (39%) in optB88-vdW and 0.16 (18%) in RPBE. On average rev-vdW-DF2 put the 7 from the gas 0.56 eV (77%) too low, the 5 splittings on the surface 0.29 eV (31%) too low and the 3 recombinations 0.28 eV (22%) too high. In rev-vdW-DF2, 29 differences between them of over 0.2 eV (0.87 on average) were 58% off, and 86% had the right sign. So rev-vdW-DF2 missed our pass mark (0.2 eV and 25%, with differences under 50% off and 85% right in sign). RPBE met it. Trends between faces are barely tested. No measured case had a halogen, a precursor or a large ligand, or was on Mo or a silicide.", "In all 26 whole reactions that were checked against tabulated enthalpies (of metal halides, carbonyls and RuO₄), all four methods put the way from the gaseous precursor to the film too far uphill, by a mean 1.6 to 1.9 eV a molecule (47% to 57% of the mean size). Their spread doesn't show this error, and how it's shared among the steps is unknown.", "That check is of clean faces. Among spectators only two values were checked, water's binding among O on Ru and CO's barrier to burning among O on Rh (with 0.44 of a layer, against the measured 0.5), and the mean absolute error was 0.18 eV (20% of the mean size) in rev-vdW-DF2, 0.33 (37%) in r²SCAN+rVV10, 0.18 (21%) in optB88-vdW and 0.27 (30%) in RPBE. These are too few for a pass.", "A lower arrangement may exist. A fragment that is no step's reactant has seldom had such a start.", "Of 161 random states and tops on covered faces, a search twice as long from another seed found one lower by over 0.1 eV for 29 (18%), by 1.12 eV at most, and only a higher one for 25. It found one for 1 of the 2 that had none.", "In 14 random cases with no spin in the narrower cells, VASP's r²SCAN+rVV10 gave the saddles' heights over their two ends within 0.008 eV of this program's on average (1.0% of their mean size), and 0.04 eV at worst."], "outcome": "The top is a saddle that was converged on DFT's forces, with a negative curvature along its mode. DFT relaxations from its two sides gave the structures before and after it. Those could stop at 0.05 eV/Å, so either may be a shelf and no true minimum. It's the highest point of a path of several stages, not all of which DFT followed. The reactants are still whole on both sides of this saddle, so it only changes how they're bound. A further search went on from there towards the products, and its top lies 1.00 eV lower in rev-vdW-DF2.", "top_above_the_reactants_eV": {"covered": {"rev-vdW-DF2": 1.76, "r²SCAN+rVV10": 1.83, "optB88-vdW": 1.59, "RPBE": 1.73, "range": "0.24 eV, 14% of their mean size (0.24 eV without RPBE)"}, "clean": {"rev-vdW-DF2": 1.25, "r²SCAN+rVV10": 1.25, "optB88-vdW": 1.31, "RPBE": 1.61}}, "top_above_the_free_molecule_eV": {"covered": {"rev-vdW-DF2": 0.44, "r²SCAN+rVV10": 0.2, "optB88-vdW": 0.18, "RPBE": 2.49, "range": "2.31 eV, 279% of their mean size (0.26 eV without RPBE)", "signs": "agree"}, "clean": {"rev-vdW-DF2": -0.2, "r²SCAN+rVV10": -0.58, "optB88-vdW": -0.15, "RPBE": 2.18}}, "rise_of_the_top_from_the_clean_face_eV": {"rev-vdW-DF2": 0.64, "r²SCAN+rVV10": 0.79, "optB88-vdW": 0.33, "RPBE": 0.31, "range": "0.48 eV, 93% of their mean size (0.46 eV without RPBE)", "signs": "agree"}, "rates": {"about": "By transition-state theory, at kT/h over the highest in free energy of the top and the two sides, with no tunnelling, diffusion or count of equivalent paths. Where two fragments meet, a constant is per site, and is to be multiplied by both coverages. The adsorbate's atoms vibrate harmonically on a rigid slab, with imaginary modes and those under 50 cm⁻¹ raised to that, which understates the entropy of what is loosely bound. They leave out the layer's own vibrations and the entropy of its arrangements. The products apart have no energy here, so no rise to them is counted.", "°C": [200, 300, 400], "forward": {"rev-vdW-DF2_zero_point_change_to_the_top_eV": -0.03, "rev-vdW-DF2_prefactor_over_the_top_at_300_°C_per_s": "1.0e+13", "log10_rate_constant_per_s": {"rev-vdW-DF2": [-5.4, -2.2, 0.1], "r²SCAN+rVV10": [-6.2, -2.8, -0.4], "optB88-vdW": [-3.7, -0.7, 1.3], "RPBE": [-5.2, -2.0, 0.3], "range": [2.5, 2.1, 1.7], "range_without_RPBE": [2.5, 2.1, 1.7]}}, "from_the_gas": {"about": "Of an ideal gas that is trapped at every collision, and then either leaves or takes this step, on 15 sites a nm². It assumes a free way to where the path begins, which may be a ready hole in the layer, so the real chance may be orders of magnitude lower.", "collisions_per_site_and_s_at_10_Pa": [4800.0, 4300.0, 4000.0], "log10_chance_per_collision_if_the_way_in_is_free": {"rev-vdW-DF2": [-9.7, -8.9, -8.2], "r²SCAN+rVV10": [-7.2, -6.8, -6.4], "optB88-vdW": [-7.0, -6.6, -6.3], "RPBE": [-31.6, -26.9, -23.6], "range": [24.6, 20.3, 17.3], "range_without_RPBE": [2.7, 2.3, 1.9]}}}, "in_rev-vdW-DF2": {"apart": {"Ru(EtCp)2*": "C to 1 Ru (×2); C to 3 Ru"}, "along_the_path": {"before": {"eV_against_the_top_on_the_structures_mesh": -1.77, "parting_Ru1–C28_Å": 2.18, "bonded": "C to 1 Ru"}, "top": {"eV_against_the_top_on_the_structures_mesh": 0.0, "parting_Ru1–C28_Å": 2.13, "bonded": "C to 1 Ru (×2)"}, "after": {"eV_against_the_top_on_the_structures_mesh": -1.01, "parting_Ru1–C28_Å": 2.33, "bonded": "Ru to 1 Ru; C to 1 Ru (×2); Ru to a spectator's O"}}, "at_the_top": {"bonds_to_the_slab_Å": {"C28–Ru(s)": [2.25], "C30–Ru(s)": [2.28]}, "own_bonds_Å": {"C2–C6": 1.54, "Ru1–C9": 2.12, "C6–C9": 1.5, "Ru1–C10": 2.12, "C9–C10": 1.45, "Ru1–C12": 2.17, "C10–C12": 1.44, "Ru1–C14": 2.18, "C12–C14": 1.42, "Ru1–C16": 2.11, "C9–C16": 1.45, "C14–C16": 1.44, "C18–C22": 1.54, "C22–C25": 1.5, "Ru1–C26": 2.34, "C25–C26": 1.45, "Ru1–C28": 2.13, "C26–C28": 1.43, "C28–H29": 1.15, "C28–C30": 1.48, "C25–C32": 1.39, "C30–C32": 1.46}, "bader_charge_e": 0.62, "bader_charges_e": {"Ru1": 0.7, "C2": 0.03, "C6": 0.07, "C9": -0.05, "C10": -0.1, "C12": -0.09, "C14": -0.08, "C16": -0.08, "C18": 0.03, "C22": 0.07, "C25": -0.01, "C26": -0.1, "C28": -0.32, "C30": -0.15, "C32": -0.04}, "work_function_eV": {"the_layer_alone": 6.06, "with_it": 4.23}, "wavenumbers_cm-1": "91i 34 48 50 56 65 77 79 84 114 119 146 169 195 207 213 239 268 322 332 369 375 423 450 480 553 580 582 593 651 661 731 769 774 797 809 820 825 832 844 860 869 885 891 897 933 960 973 1003 1007 1025 1028 1032 1041 1044 1050 1053 1171 1191 1197 1210 1229 1248 1253 1294 1301 1315 1337 1347 1358 1368 1370 1377 1426 1429 1432 1444 1447 1450 1455 1495 2373 2912 2942 2945 2948 2970 2971 2986 3012 3016 3019 3031 3103 3111 3123 3124 3131 3144", "to_the_nearest_spectators_Å": ["H31–O(l) 2.26", "H21–O(l) 2.42", "H7–O(l) 2.42"], "structure_Å": "Ru1 0.00 0.00 3.56; C2 -2.99 -3.24 4.59; H3 -4.06 -3.40 4.45; H4 -2.45 -3.94 3.92; H5 -2.73 -3.49 5.63; C6 -2.62 -1.79 4.25; H7 -2.90 -1.59 3.21; H8 -3.19 -1.09 4.88; C9 -1.16 -1.54 4.44; C10 -0.52 -0.75 5.47; H11 -1.04 -0.17 6.24; C12 0.91 -0.87 5.33; H13 1.66 -0.37 5.93; C14 1.17 -1.72 4.21; H15 2.14 -1.94 3.78; C16 -0.09 -2.11 3.64; H17 -0.23 -2.73 2.76; C18 -3.92 3.50 4.37; H19 -4.54 3.84 5.21; H20 -4.39 2.61 3.92; H21 -3.91 4.28 3.60; C22 -2.49 3.20 4.86; H23 -2.54 2.45 5.67; H24 -2.03 4.10 5.28; C25 -1.61 2.66 3.77; C26 -1.83 1.38 3.12; H27 -2.75 0.80 3.18; C28 -0.87 1.26 2.08; H29 -0.69 0.23 1.60; C30 0.04 2.44 2.13; H31 1.13 2.26 2.17; C32 -0.52 3.28 3.18; H33 -0.12 4.26 3.45; Ru(s) -1.08 1.16 -0.16; Ru(s) 0.22 3.41 0.08; O(l) 3.10 1.88 1.12; O(l) -3.61 4.34 1.19; O(l) -2.45 -2.81 1.17"}}, "notes": ["On the clean face, the saddle's mode hardly changes the reacting Ru–C distance, so it's mainly another motion, such as a turn, a slide or an approach to the slab.", "In RPBE the reactant lies above the free molecule at this structure, so barriers and rates from that state mean little there."], "run_times": ["a search for a fragment's layers with the learned potential PET-MAD (137 atoms): 3,325 s on 16 vCPUs (AMD EPYC).", "anneals by molecular dynamics, and relaxations with a learned potential, and not DFT (112 atoms): 113 s on one shared H100.", "relaxations with a learned potential, and not DFT (112 atoms): 1 s on one shared H100.", "rev-vdW-DF2 relaxation of a slab in our DFT code, 4 runs (112 atoms): 83 to 99 s each on 16 vCPUs (AMD EPYC).", "rev-vdW-DF2 single point on a slab in our DFT code, with a search for lower electronic states, 4 runs (112 to 145 atoms): 66 to 1,117 s each on 16 vCPUs (AMD EPYC).", "a search for a fragment's poses with the learned potential PET-MAD (133 atoms): 593 s on 16 vCPUs (AMD EPYC).", "a search for a step's saddles with the learned potential PET-MAD, 3 runs (133 to 145 atoms): 3,466 to 5,500 s each on 16 vCPUs (AMD EPYC).", "a search for a fragment's poses among spectators with the learned potential PET-MAD (145 atoms): 540 s on 16 vCPUs (AMD EPYC).", "rev-vdW-DF2 search for a saddle and its ends in our DFT code, with the learned potential PET-MAD choosing the steps, 2 runs (145 atoms): 4,327 to 6,639 s each on 16 vCPUs (AMD EPYC).", "r²SCAN+rVV10 single point on a slab in our DFT code, with a search for lower electronic states, 2 runs (112 to 145 atoms): 411 to 737 s each on 16 vCPUs (AMD EPYC).", "optB88-vdW single point on a slab in our DFT code, with a search for lower electronic states, 2 runs (112 to 145 atoms): 93 to 216 s each on 16 vCPUs (AMD EPYC).", "RPBE single point on a slab in our DFT code, with a search for lower electronic states, 2 runs (112 to 145 atoms): 111 to 194 s each on 16 vCPUs (AMD EPYC).", "rev-vdW-DF2 force constants of an adsorbate by finite differences in our DFT code, 6 runs (145 atoms): 1,576 to 2,179 s each on 16 vCPUs (AMD EPYC)."]}